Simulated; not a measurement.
{"series": "The Σ51 (117)[1-10] symmetric tilt boundary in rock salt crystals", "what_changes": "the crystal", "about": "These values are gathered from the members' own records, and the series may have further members that aren't given here. A pair of members is compared in the methods that have both. The methods disagree on it if two put it in opposite orders, each by more than any stated margin, and it's otherwise too close to tell if one is within that margin. Signs are counted likewise. A percentage is null where the mean size is within the margin. Agreement between methods doesn't show that they're right.", "quantities": [{"quantity": "the boundary's energy, in J/m²"}, {"quantity": "the work of separation, in J/m²"}, {"quantity": "the excess volume, in Å³/Å²", "methods_and_checks": [{"for": ["HfN", "TiC"], "about": "DFT at 0 K in the DFT code, on the lowest form that a search with potentials found, but for any that was set aside. r²SCAN relaxed it, and PBEsol and RPBE are single points, scaled to their own bulk volumes. The boundary has the crystal's own composition. The parted faces keep the boundary's repeat, with no larger reconstruction, and may keep part of the boundary. A larger repeat or a further search may find a weaker cut. Our energies of conducting compounds' boundaries have no lab check, as we found no usable measurement."}, {"for": ["MgO"], "about": "DFT at 0 K in the DFT code, on the lowest form that a search with potentials found, but for any that was set aside. r²SCAN relaxed it, and HSE06 and PBEsol are single points, scaled to their own bulk volumes. The boundary has the crystal's own composition. The parted faces keep the boundary's repeat, or a small multiple of it, with no larger reconstruction, and may keep part of the boundary. A larger repeat or a further search may find a weaker cut. Too few measurements could be compared to pass or fail our energies of oxides' boundaries. The mean error of r²SCAN was 0.83 J/m² for 2 loosely measured polycrystals, MgO and Al₂O₃ (45% of their size). Two or three ordered boundaries stood for each."}, {"for": ["TiN", "ZrN"], "about": "DFT at 0 K in the DFT code, on the lowest form that a search with potentials found, but for any that was set aside. r²SCAN relaxed it, and PBEsol and RPBE are single points, scaled to their own bulk volumes. The boundary has the crystal's own composition. The parted faces keep the boundary's repeat, or a small multiple of it, with no larger reconstruction, and may keep part of the boundary. A larger repeat or a further search may find a weaker cut. Our energies of conducting compounds' boundaries have no lab check, as we found no usable measurement."}], "members": [{"member": "HfN", "note": "The grains are distorted even in their middles (an atom's neighbours lie up to 0.14 Å from their places), so the two boundaries interact. ", "r²SCAN": 0.97}, {"member": "MgO", "r²SCAN": 1.3}, {"member": "TiC", "r²SCAN": 0.49}, {"member": "TiN", "r²SCAN": 1.14}, {"member": "ZrN", "r²SCAN": 0.86}]}]}